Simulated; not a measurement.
{"formula": "NiTiTeO6", "space_group": "P-31c", "property": "magnetic ordering temperature, exchange couplings and magnons", "method": {"name": "r²SCAN+U (U = 2.4 eV on Ni and 1.4 eV on Ti) fit to collinear orders' energies, with a classical Monte Carlo", "program": "The DFT code and UppASD 6.0.2", "known_error": "On oxides and fluorides with a U it was mostly too low, and came within a quarter of the measured ordering temperature for 7 of 9 in our first test but only 1 of 11 in a second, where it gave 0.1 to 2 times the measured one, and it was far too high for a ferromagnetic iodide."}, "notes": ["These values belong to the calculated collinear order, which may well not be the real one, and another order would have others.", "The couplings are from the energies of collinear orders, with the relaxed crystal held. 11 runs were made, in cells of up to 36 atoms. The k-meshes have 24 to 48 points.", "The model leaves out anisotropy, which can hold a collinear order against a small gain.", "The Curie–Weiss temperature is much rougher than an ordering temperature, and can have the wrong sign where couplings compete.", "A coupling's neighbours are the number of such pairs that an atom of its first site has, on average.", "With the same couplings, quantum spins S would have mean-field and Curie–Weiss temperatures (S + 1)/S times as large as these classical ones.", "With a U the couplings and magnons may still be too strong. Classical spins order too low, which can hide that in the temperature.", "The values leave out spin–orbit coupling.", "The remaining notes are on the crystal's structure and ground state.", "In our tests on oxides of divalent Mn or Ni, the gap in r²SCAN with a U was mostly too narrow, by up to 1.8 eV.", "r²SCAN+U can choose the wrong magnetic order, or give one to a crystal that really has none."], "caution": "Some of these results are doubtful; see the notes after them.", "values": {"neel_temperature_K": null, "mean_field_temperature_K": null, "curie_weiss_temperature_K": -18, "model_keeps_the_order": false, "magnon_bandwidth_meV": null, "mean_spins_with_what_they_induce_μB": {"Ni": 2.0}, "chief_couplings": [{"pair": "Ni–Ni", "distance_Å": 5.07, "neighbours": 6, "spins": "parallel", "J_meV": -0.1}, {"pair": "Ni–Ni", "distance_Å": 6.73, "neighbours": 6, "spins": "opposed", "J_meV": -0.66}]}, "structure": {"cell": {"a": 5.072, "c": 8.847}, "sites": [["Ni", "2b", 0, 0, 0], ["Ti", "2c", "1/3", "2/3", 0.25], ["Te", "2d", "2/3", "1/3", 0.25], ["O", "12i", 0.0059, 0.3554, 0.6324]], "relaxed_in": "r²SCAN+U (U = 2.4 eV on Ni and 1.4 eV on Ti)", "starting_structure": "a calculated one from the Alexandria database"}, "ground_state": {"method": "r²SCAN+U", "program": "dft", "energy_above_hull_meV_per_atom": 56, "magnetic_order": "antiferromagnetic"}, "notes_on_the_results": {"notes": ["They are fitted to E = −Σ J e·e over pairs of unit vectors, so a positive J favours parallel spins. There are 4 couplings, out to 8.8 Å, which take in those of longer bonds. Of the couplings, 2 are too small to tell from none, and taken as none. The fit has no separate term for 2 bonds within that reach. The fit misses the energies by 0.01 meV per spin, where those energies span 3.9 meV per spin.", "All of one atom's couplings add up to: Ni +3.32 meV. In such a sum each counts as positive where it favours this order. In the model, parallel spins lie 3.9 meV per spin above this order, with the structure held.", "Cooled in UppASD, the model ends in a spiral or canted state, 0.47 meV per spin below this order. That gain is 22.0% of the cooled state's energy. In that state the Ni–Ni pairs at 5.07 Å that are parallel in this order have a mean cosine of −0.50.", "In a classical Monte Carlo (UppASD) the cooled state orders at 13 K, against 16 K in mean field. Since that state isn't the collinear order that was calculated, neither of its temperatures is given as a value."]}, "run_times": {"this_property": ["r²SCAN+U single point, 2 runs (18 atoms, 48 k-points, spin-polarised): 12 to 13 s each on 4 vCPUs (AMD EPYC).", "r²SCAN+U single point, 9 runs (36 atoms, spin-polarised): from 11 s to 48 s (both of those: 48 k-points) on 16 vCPUs (AMD EPYC), summing to 3.0 min.", "UppASD, classical Heisenberg Monte Carlo temperature scan with the model's ground state (2 spins and 12 couplings per cell, supercells of some thousands of spins): 22 s on 16 vCPUs (AMD EPYC).", "Together these used 55 vCPU-minutes."]}}